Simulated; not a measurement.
{"formula": "Pd4Au4Sn", "space_group": "I4/mmm", "property": "band gap", "method": {"name": "HSE06, without phonons or spin–orbit coupling", "program": "dft", "known_error": "In our tests HSE06 closed several narrow gaps, of up to 0.3 eV, and an optical one of 0.75 eV. A zero can also be false where the real crystal has a lower symmetry."}, "values": {"band_gap_eV": 0.0, "band_gap_with_spin_orbit_eV": null}, "structure": {"cell": {"a": 8.412, "c": 4.244}, "sites": [["Pd", "8i", 0.3306, 0, 0], ["Au", "8h", 0.3303, 0.3303, 0], ["Sn", "2a", 0, 0, 0]], "relaxed_in": "r²SCAN", "starting_structure": "a calculated one from the Alexandria database"}, "ground_state": {"method": "r²SCAN", "program": "dft", "energy_above_hull_meV_per_atom": 83, "band_gap_eV": 0.0, "band_gap_with_spin_orbit_eV": 0.0, "magnetic_order": "none"}, "notes_on_the_results": {"notes": ["HSE06 with spin–orbit coupling wasn't run, since so plain a metal would have no gap with it either."]}, "run_times": {"this_property": ["HSE06 single point with band energies (9 atoms, 192 k-points, bands at 7 k-points): 26 s on 16 vCPUs (AMD EPYC)."]}}